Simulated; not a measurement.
{"formula": "HfI4", "space_group": "C2/c", "property": "point defect", "of": {"defect": "Ta on Hf's site"}, "method": {"name": "r²SCAN+rVV10 supercell at one k-point, searched from several starting structures in PBEsol, corrected for its size, and set against HSE06's band edges", "program": "VASP 6.6.1, with our DFT code for the band edges and the permittivity, and pydefect 0.10.1 for the correction"}, "notes": ["Charges from +1 to −3 were calculated, in a supercell of 60 atoms whose images lie 11.8 Å apart. There, at one mean-value k-point, away from Γ, VASP relaxed 20 defect structures with PBEsol, and then, with r²SCAN+rVV10, the best at each charge that the defect held. A relaxation stops, often at its first step in the second functional, once it is predicted to gain under 4 meV more in the first or 8 meV in the second, and that gain is counted. One that runs out of steps may have up to 50 meV left. The size correction (after Kumagai and Oba) uses a static permittivity of 5.5 to 9.0 by axis.", "Where Ta has a partly filled d or f shell, its levels are less sure, since r²SCAN misplaces such a shell.", "I₂ is taken as no richer than at 1000 K and 1 bar, and all else is at 0 K.", "Each charge's spin was chosen at a k-point that splits degenerate levels, and in PBEsol unless another came close there, so a higher one may be the true one. Only the nearest neighbours are listed, so longer bonds may be left out. HSE06 often makes so wide a gap too narrow, by a few tenths of an eV or, in the widest, by over 2 eV, so levels may lie further from one edge or both than is given, and one just inside the true gap may be missed. The edges' error also passes into the formation energies of charged states, and of those with a shallow or localised carrier.", "The remaining notes are on the crystal's structure and ground state.", "The gap of a halide in r²SCAN+rVV10 is typically 25 to 35% too narrow, by our tests.", "With spin–orbit coupling a gap in r²SCAN+rVV10 is usually too narrow, so it needn't be nearer the real one than the gap without."], "caution": "The crystal's structure or ground state is in some doubt; see the notes after the results.", "structure": {"cell": {"a": 11.801, "b": 11.813, "c": 12.918, "beta": 116.36}, "sites": [["Hf", "8f", 0.0772, 0.1385, 0.1248], ["I", "8f", 0.0535, 0.3658, 0.115], ["I", "8f", 0.0633, 0.1161, 0.6201], ["I", "8f", 0.1742, 0.1172, 0.37], ["I", "8f", 0.1898, 0.3759, 0.8645]], "relaxed_in": "r²SCAN+rVV10", "starting_structure": "a measured one from the Crystallography Open Database"}, "values": {"host_band_gap_eV": 2.86, "stable_charges": [1, 0, -1], "transition_levels": [{"charges": "+1/0", "above_valence_band_eV": 1.35, "below_conduction_band_eV": 1.51}, {"charges": "0/-1", "above_valence_band_eV": 2.38, "below_conduction_band_eV": 0.49}], "formation_energy_with_fermi_level_at_valence_band_top_eV": {"+1": 0.65, "0": 2.0, "-1": 4.38}, "formation_energy_with_fermi_level_in_mid_gap_eV": 2.0, "growth_for_these_energies": {"favours_the_defect": "most", "chemical_potentials_from_elements_at_0_K_eV": {"Ta": 0.0, "Hf": -0.88}, "in_equilibrium_with": ["I₂ gas at 1000 K and 1 bar", "elemental Ta"]}, "unpaired_electrons": {"+1": 0, "0": 1, "-1": 2}, "capture_of_a_carrier": {"charge_before": 1, "captures": "electron", "zero_phonon_line_eV": 1.51, "relaxation_energy_eV": 0.2, "mean_phonon_energy_meV": 19, "huang_rhys_factor": 10.7, "classical_barrier_to_nonradiative_capture_eV": 2.19, "emission_peak_if_radiative_eV": 1.32, "emission_width_at_300_K_eV": 0.24}}, "ground_state": {"method": "r²SCAN+rVV10", "program": "our DFT code", "energy_above_hull_meV_per_atom": 0, "magnetic_order": "none"}, "notes_on_the_results": {"notes": ["Aligned by the mean electrostatic potential, HSE06's valence-band top lies 0.31 eV below r²SCAN+rVV10's, and its conduction-band bottom 0.24 eV above r²SCAN+rVV10's, whose gap is 2.31 eV with the supercell's settings. These values leave out spin–orbit coupling, which narrows the ground state's gap by 0.28 eV. Unless it is said below, a deep level stays put while those edges move, so its depth changes by that edge's shift.", "At a charge of +1, it has 6 I at 2.61 to 2.95 Å, where Hf had 6 I at 2.70 to 3.01 Å. At a charge of 0, with one unpaired electron and 92% of the atoms' spin on one Ta, it has 6 I at 2.65 to 2.96 Å, where Hf had 6 I at 2.70 to 3.01 Å. At a charge of −1, with two unpaired electrons and 86% of the atoms' spin on one Ta, it has 6 I at 2.73 to 2.92 Å, where Hf had 6 I at 2.70 to 3.01 Å.", "At a charge of +1 the defect can capture an electron from the conduction-band bottom, which frees 1.51 eV. The atoms then move, by 2.3 amu^½ Å in mass-weighted distance, and give 0.20 eV to phonons, so the emission peaks at 1.32 eV. Of that relaxation, 0.10 eV is the correction for the cell's size, mostly for the ions' polarisation beyond it. The motion and its forces are only those within the cell. By the forces that set off that motion, the phonons' mean energy is 19 meV, and so the Huang–Rhys factor is 11. That makes the band 0.14 eV wide at half its height in the cold, and 0.24 eV at 300 K. The two states' parabolas cross 2.2 eV up, which is the classical barrier to capture without light. Any error in HSE06's gap passes into these energies. Stiff modes rule the phonons' mean energy, so the Huang–Rhys factor is a lower bound. In our tests in GaN, this method's emission peaks were 0.15 to 0.9 eV too low.", "The remaining notes are on the crystal's structure and ground state.", "The ground state's band edges weren't searched for again with spin–orbit coupling, so its gap with that may be too wide."], "on_the_method": {"known_error": "Twenty donors' levels were 0.15 eV from measured ones on average, but the seven deeper than 0.1 eV were 0.4 off and the worst 1.4; formation energies were 0.5 eV off for Schottky and Frenkel pairs, nearly all in halides, and a like calculation of neutral oxygen vacancies was 0.8 eV off."}}, "run_times": {"this_property": ["Our DFT code, r²SCAN single point (20 atoms, 12 k-points): 16 s on 4 vCPUs (AMD EPYC).", "Our DFT code, r²SCAN single point (20 atoms, 75 k-points): 20 s on 16 vCPUs (AMD EPYC).", "Our DFT code, r²SCAN single point with band energies, 2 runs (20 atoms): 16 s (30 k-points, bands at 4 k-points) and 37 s (12 k-points, bands at 42 k-points) on 16 vCPUs.", "Our DFT code, r²SCAN single point with band energies (20 atoms, 12 k-points, bands at 5 k-points): 25 s on 4 vCPUs (AMD EPYC).", "Our DFT code, HSE06 single point with band energies (20 atoms, 12 k-points, bands at 1 k-point): 6.4 min on 32 vCPUs (Intel Xeon).", "Our DFT code, r²SCAN DFPT Γ-point phonons, permittivity and Born charges with their ground state (20 atoms, 24 k-points, further k-points of its own for the field's response): 4.4 min on 16 vCPUs (Intel Xeon).", "pydefect, finite-size charge corrections, 20 runs: 2 to 4 s each on 4 vCPUs (Intel Xeon), summing to 51 s.", "Its runs, timed or not, include those on the perfect crystal, and any on an element, but not those behind its hull of competing phases."]}}